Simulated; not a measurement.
{"formula": "Y5BiTe5", "space_group": "C2/m", "property": "surface energy and work function", "of": {"face": "(0 0 1)", "termination": "half a plane of Te, with YTe at 1.34 Å beneath it as cut"}, "method": {"name": "r²SCAN+rVV10 on a slab", "program": "dft", "known_error": "In our r²SCAN tests, work functions were 0.2 eV too low on average and up to 0.7 (37 faces of 16 crystals), and five elements' mean surface energies within 21% of measurement; compounds' are untested."}, "notes": ["The surface stress is rough: in our test on one face of a metal, it went from 0.8 to 1.9 N/m with the mesh and the thickness.", "The cut leaves half of one plane on each side, and a face that ends in a whole plane can have very different values.", "The cut breaks 9.5 Y–Te (3.02 to 3.07 Å) bonds per nm², for the two new faces together.", "The slab is bare and stoichiometric. A learned potential (PET-OMat) chose its cut and starting positions, from which r²SCAN+rVV10 relaxed it. A reconstruction may have been missed, and no other thickness was tried.", "The values leave out spin–orbit coupling."], "values": {"surface_energy_J_per_m2": 0.74, "work_function_eV": 3.86, "tensile_surface_stress_averaged_over_directions_N_per_m": 0.4, "outer_atoms_move_out_from_slab_middle_A": {"Te": 0.06}}, "structure": {"cell": {"a": 13.718, "b": 6.167, "c": 8.665, "beta": 108.27}, "sites": [["Y", "2a", 0, 0, 0], ["Y", "4i", 0.3347, 0, 0.1717], ["Y", "4i", 0.3351, 0, 0.6639], ["Bi", "2b", 0, 0.5, 0], ["Te", "2d", 0, 0.5, 0.5], ["Te", "4i", 0.1629, 0, 0.3372], ["Te", "4i", 0.1663, 0, 0.83]], "relaxed_in": "r²SCAN+rVV10", "starting_structure": "a calculated one from the Alexandria database", "slab": {"atoms": 44, "thickness_A": 16.5, "surface_cell": {"a": 7.52, "b": 11.52, "gamma": 102.3}}}, "ground_state": {"method": "r²SCAN+rVV10", "program": "dft", "energy_above_hull_meV_per_atom": 8, "magnetic_order": "none"}, "notes_on_the_results": {"notes": ["Another cut of this face gives 0.78 J/m², as the mean of its two sides."]}, "run_times": {"this_property": ["The learned potential PET-OMat, first guess at the structure, which DFT may not use (11 atoms): 8 s on 4 vCPUs (AMD EPYC).", "The learned potential PET-OMat, screening and relaxations of candidate slabs, 3 runs (at most 112 atoms): from 39 s (1 face) to 3.3 min (15 faces) on 16 vCPUs, summing to 4.9 min.", "r²SCAN+rVV10 relaxation in a fixed cell, 4 runs (cell with vacuum): from 42 s (44 atoms, 15 k-points, 4 steps) to 73 s (44 atoms, 20 k-points, 4 steps) on 16 vCPUs (AMD EPYC), summing to 4.0 min.", "r²SCAN+rVV10 single point, 8 runs: from 33 s (22 atoms, 81 k-points, cell with vacuum) to 1.8 min (44 atoms, 40 k-points, cell with vacuum) on 16 vCPUs, summing to 8.3 min.", "Together these used 4.6 vCPU-hours.", "These runs were for 4 cuts of its faces together."]}}